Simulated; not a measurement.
{"material": "amorphous SiO₂/largely crystalline HfO₂ with an oxide layer of 50% Ag and 50% Sn", "family": "dipole layers between amorphous silica and largely crystalline hafnia", "design": {"dopant": "Ag", "codopant": "Sn", "share": 50}, "added_cations_1e14_per_cm2": {"Ag": 3.63, "Sn": 3.63}, "method": "Learned potentials made this structure. NEP89 quenched the two films, and PET-MAD relaxed them, and then, with every mass set to 25 u, melted the middle of the stack at 5000 K, held it at 3200 K for 4.5 ps, cooled it to 1400 K in 9 ps and then to 100 K, and relaxed it. r²SCAN at 500 eV (PAW, Γ point, dipole correction) then relaxed it for up to 12 steps, towards 0.12 eV/Å. Atoms tagged 0 stayed where the potentials put them, and those tagged 2 moved as one body. The undoped stacks' and crystalline oxides' values were calculated beforehand in the DFT code, with the same PAW files. A threshold shift is the vacuum step of a blank, which is the same stack with a layer of HfO₂, less this stack's.", "check_against_measurements": "This method missed its check: for six elements, differences between mean shifts were 0.32 V off, where 0.25 was allowed and predicting no change gives 0.44. That supports a large change's direction, and not its size. The other quantities are unchecked. No measured shift was compared for Ag. No measured shift was compared for Sn.", "limits": "There is no silicon channel, gate metal or fixed charge, and the layer was put at the interface by hand. The potentials have no explicit long-range electrostatics. PET-MAD's energies favour large dipoles more than r²SCAN's do, so it probably exaggerates differences between layers. The slab's free faces can set its gap. The melt's height is fixed by an assumed volume for each oxide, which the added thickness mostly repeats.", "note": "This is one small glass. Its step scatters from glass to glass by 0.6 to 1.2 V, depending on the layer, so only the mean of many is a prediction. A state's shares are as the DFT code divides it among the atoms, and another division would give other shares.", "zero_of_the_shifts": "The blank only adds HfO₂ to HfO₂, which should shift nothing, yet its vacuum step lies 0.26 ± 0.05 V from that of the stack with no layer, for an unknown cause. So the zero of these shifts is unsure by about that much, and those from the blank were mostly more negative than the measured ones.", "threshold_shift_of_all_cells_V": {"mean": -0.548, "standard_error": 0.089, "cells": 108, "mean_from_the_stack_with_no_layer": -0.274}, "r2SCAN": {"vacuum_step_hafnia_less_silica_eV": -2.186, "slab_gap_eV": 0.239, "highest_filled_state_shares": {"Si": 0.03, "O": 0.48, "Hf": 0.0, "Sn": 0.0, "Ag": 0.48}, "lowest_empty_state_shares": {"Si": 0.04, "O": 0.54, "Hf": 0.02, "Sn": 0.38, "Ag": 0.02}, "threshold_shift_V": 0.211, "largest_force_left_eV_per_angstrom": 1.561, "dopants": {"Ag": {"effective_coordination_number": 3.81, "oxygen_bond_angstrom": 2.403, "share_of_its_oxygens_on_Si": 0.73, "share_of_its_oxygens_on_Hf": 0.4}, "Sn": {"effective_coordination_number": 4.58, "oxygen_bond_angstrom": 1.999, "share_of_its_oxygens_on_Si": 0.47, "share_of_its_oxygens_on_Hf": 0.59}}, "Si_O_Si_bridges": 40, "oxygens_on_one_Si": 16, "O_O_bonds": 0}, "structure_from_the_learned_potentials": {"cell_angstrom": [10.5, 10.5, 29.0], "elements": "Si Si O O O Si O Si Si O O Si O O Si O O O O O O Si O O Si Si Si Si O O O Si O O O O Si O Si O O O O O Si O O O Si O O Si O Si O O Si O O O Si O Si O O O O O Si O Si O O O O Hf O Hf O Hf O O Hf O Hf Hf O O Hf O O O Hf O Hf O Hf O O O Hf O Hf O Hf Hf O Hf O O O O O O O O O O O O Hf O O O O Hf Hf O O Hf O O O Hf Hf Hf O Hf O O Hf O O O O O O O O Sn Ag Ag Ag Sn O O O O O Sn Sn Ag", "tags": "011011000100011110110110101111011001110111111100100100111010000011000100212111112222122221121212211111221112212111212121221212121222212221112211111111111111111111", "positions_angstrom": [[5.265, 9.789, 6.311], [7.586, 5.728, 9.399], [1.228, 6.15, 13.791], [4.364, 3.748, 6.716], [8.592, 5.056, 10.47], [1.165, 4.733, 12.951], [2.082, 4.79, 7.367], [4.171, 7.804, 8.325], [0.012, 1.104, 7.038], [5.506, 1.685, 19.931], [4.382, 6.175, 8.044], [0.307, 8.926, 6.047], [2.952, 1.602, 7.521], [3.912, 4.314, 15.169], [9.328, 9.027, 11.246], [7.125, 1.814, 14.554], [7.418, 6.879, 13.072], [5.263, 8.869, 7.689], [9.986, 2.653, 10.783], [9.676, 0.057, 10.908], [6.665, 4.502, 8.837], [3.86, 8.035, 11.399], [1.81, 2.935, 9.251], [0.81, 10.486, 6.15], [10.222, 1.344, 11.719], [8.231, 9.89, 6.284], [3.264, 1.16, 16.723], [6.817, 7.638, 11.769], [2.648, 4.225, 12.435], [2.854, 9.205, 11.938], [0.596, 0.721, 8.536], [5.131, 5.116, 14.513], [0.652, 3.659, 14.03], [3.448, 6.298, 5.675], [4.139, 8.991, 5.385], [10.24, 8.491, 12.497], [2.75, 0.354, 11.616], [6.692, 2.798, 10.908], [2.056, 1.378, 8.854], [3.945, 1.055, 12.406], [9.48, 8.175, 9.863], [3.864, 7.661, 17.904], [6.751, 6.78, 10.371], [5.104, 4.978, 12.879], [9.969, 4.234, 10.428], [1.314, 1.007, 12.051], [1.498, 8.148, 5.256], [10.365, 4.466, 8.843], [7.188, 3.127, 15.521], [6.758, 9.815, 5.625], [2.825, 8.132, 7.466], [5.799, 3.456, 9.787], [8.307, 6.558, 8.136], [2.994, 7.885, 5.858], [4.01, 8.237, 9.824], [2.819, 0.527, 9.987], [3.933, 4.99, 11.768], [8.932, 0.849, 6.675], [3.356, 6.513, 11.595], [9.318, 9.075, 5.357], [3.603, 5.219, 6.936], [0.397, 2.699, 6.928], [4.455, 2.186, 7.323], [5.073, 0.924, 6.486], [4.493, 4.287, 10.428], [0.351, 4.968, 11.578], [5.297, 2.321, 8.722], [10.45, 8.149, 7.465], [1.056, 3.74, 8.036], [7.74, 8.96, 11.587], [9.045, 8.014, 8.294], [8.076, 9.159, 7.716], [2.092, 5.661, 23.685], [2.054, 2.227, 16.546], [9.088, 5.661, 23.681], [9.006, 8.458, 17.508], [5.2, 6.678, 14.943], [3.772, 5.976, 19.54], [5.312, 8.19, 12.091], [7.192, 0.324, 19.634], [9.081, 2.851, 23.741], [2.087, 0.41, 23.691], [0.339, 1.702, 23.319], [0.343, 0.449, 21.735], [9.082, 3.386, 18.167], [9.095, 9.54, 22.221], [9.093, 0.412, 23.692], [0.338, 3.175, 21.932], [3.84, 6.95, 23.317], [8.728, 3.271, 16.099], [5.675, 6.891, 19.546], [5.59, 8.1, 23.744], [7.388, 5.809, 19.648], [5.586, 0.41, 23.677], [1.87, 8.405, 17.686], [7.348, 0.443, 21.735], [2.091, 4.288, 22.214], [9.002, 6.95, 19.236], [2.023, 4.578, 20.065], [2.218, 1.744, 19.845], [5.661, 3.163, 18.57], [6.213, 2.521, 16.686], [9.085, 4.286, 22.215], [7.326, 5.697, 21.735], [0.308, 5.954, 19.354], [3.849, 0.469, 19.554], [9.15, 4.476, 20.007], [5.583, 4.29, 22.218], [2.092, 2.853, 23.742], [9.098, 7.78, 15.357], [2.09, 8.103, 23.743], [2.832, 10.334, 17.609], [0.289, 7.14, 17.524], [7.547, 8.971, 18.881], [7.344, 8.421, 21.932], [0.076, 2.091, 18.579], [5.585, 5.658, 23.696], [9.138, 10.325, 20.175], [3.828, 0.441, 21.73], [3.964, 1.979, 18.009], [5.591, 9.532, 22.214], [5.583, 2.851, 23.742], [2.01, 7.044, 19.396], [3.841, 8.417, 21.924], [5.39, 9.612, 20.117], [3.835, 1.701, 23.311], [2.054, 3.188, 18.473], [3.837, 3.165, 21.916], [7.749, 2.049, 18.79], [7.339, 6.95, 23.319], [0.343, 8.421, 21.922], [0.344, 5.698, 21.73], [7.333, 3.171, 21.922], [0.492, 0.41, 19.612], [0.343, 6.954, 23.313], [2.092, 9.539, 22.216], [3.844, 5.694, 21.733], [6.49, 0.373, 15.925], [8.199, 10.136, 16.589], [5.64, 4.488, 20.149], [7.336, 1.704, 23.313], [9.095, 8.1, 23.744], [0.456, 4.509, 17.916], [3.849, 4.463, 18.254], [7.08, 7.469, 16.943], [6.146, 9.303, 14.785], [1.654, 8.484, 15.546], [5.627, 10.389, 17.763], [9.458, 1.507, 13.112], [10.348, 1.945, 14.894], [3.623, 2.511, 13.956], [6.15, 1.602, 12.521], [1.899, 4.941, 15.948], [7.035, 7.529, 14.911], [2.154, 9.702, 20.06], [6.627, 4.516, 14.932], [4.228, 0.796, 15.502], [0.197, 9.6, 18.079], [7.278, 4.554, 18.12], [5.715, 8.404, 18.217], [0.278, 7.806, 14.262], [3.829, 8.836, 14.719]]}, "structure_after_r2SCAN": {"cell_angstrom": [10.5, 10.5, 29.0], "elements": "Si Si O O O Si O Si Si O O Si O O Si O O O O O O Si O O Si Si Si Si O O O Si O O O O Si O Si O O O O O Si O O O Si O O Si O Si O O Si O O O Si O Si O O O O O Si O Si O O O O Hf O Hf O Hf O O Hf O Hf Hf O O Hf O O O Hf O Hf O Hf O O O Hf O Hf O Hf Hf O Hf O O O O O O O O O O O O Hf O O O O Hf Hf O O Hf O O O Hf Hf Hf O Hf O O Hf O O O O O O O O Sn Ag Ag Ag Sn O O O O O Sn Sn Ag", "tags": "011011000100011110110110101111011001110111111100100100111010000011000100212111112222122221121212211111221112212111212121221212121222212221112211111111111111111111", "positions_angstrom": [[5.265, 9.789, 6.311], [7.564, 5.731, 9.375], [1.284, 6.403, 13.653], [4.364, 3.748, 6.716], [8.566, 5.09, 10.476], [1.177, 4.994, 12.806], [2.082, 4.79, 7.367], [4.171, 7.804, 8.325], [0.012, 1.104, 7.038], [5.145, 1.912, 19.338], [4.382, 6.175, 8.044], [0.307, 8.926, 6.047], [2.952, 1.602, 7.521], [4.153, 4.091, 14.948], [9.194, 9.12, 11.206], [7.041, 1.66, 14.143], [7.386, 6.919, 12.963], [5.263, 8.869, 7.689], [10.013, 2.775, 10.997], [9.517, 0.185, 10.963], [6.665, 4.502, 8.837], [3.754, 7.983, 11.331], [1.786, 2.925, 9.27], [0.81, 10.486, 6.15], [10.303, 1.358, 11.726], [8.231, 9.89, 6.284], [2.944, 1.163, 16.24], [6.709, 7.651, 11.686], [2.589, 4.303, 12.408], [2.68, 9.085, 11.852], [0.596, 0.721, 8.536], [5.265, 4.966, 14.231], [0.403, 4.08, 13.896], [3.448, 6.298, 5.675], [4.139, 8.991, 5.385], [10.078, 8.609, 12.468], [2.77, 0.231, 11.515], [6.569, 2.904, 11.023], [2.056, 1.378, 8.854], [4.071, 0.727, 12.239], [9.432, 8.254, 9.864], [3.58, 7.765, 17.547], [6.705, 6.81, 10.297], [5.093, 5.087, 12.629], [9.958, 4.308, 10.422], [1.371, 0.993, 11.942], [1.498, 8.148, 5.256], [10.365, 4.466, 8.843], [7.167, 2.955, 15.061], [6.758, 9.815, 5.625], [2.825, 8.132, 7.466], [5.778, 3.457, 9.788], [8.307, 6.558, 8.136], [2.994, 7.885, 5.858], [4.043, 8.28, 9.807], [2.817, 0.446, 9.903], [3.852, 4.983, 11.604], [8.932, 0.849, 6.675], [3.226, 6.474, 11.407], [9.318, 9.075, 5.357], [3.603, 5.219, 6.936], [0.397, 2.699, 6.928], [4.455, 2.186, 7.323], [5.073, 0.924, 6.486], [4.377, 4.266, 10.276], [0.379, 5.186, 11.431], [5.297, 2.321, 8.722], [10.45, 8.149, 7.465], [1.056, 3.74, 8.036], [7.58, 9.035, 11.501], [9.045, 8.014, 8.294], [8.076, 9.159, 7.716], [1.753, 5.79, 23.259], [1.59, 2.083, 15.886], [8.748, 5.79, 23.255], [8.733, 8.63, 17.328], [5.216, 6.456, 14.867], [3.505, 6.114, 19.172], [5.193, 8.106, 12.067], [6.862, 0.483, 19.213], [8.742, 2.981, 23.315], [1.747, 0.54, 23.265], [-0.0, 1.832, 22.893], [0.004, 0.578, 21.309], [8.772, 3.536, 17.855], [8.755, 9.669, 21.795], [8.753, 0.541, 23.267], [-0.001, 3.304, 21.507], [3.501, 7.08, 22.891], [8.739, 3.073, 15.713], [5.341, 7.068, 19.254], [5.25, 8.23, 23.318], [7.059, 5.988, 19.196], [5.246, 0.54, 23.251], [1.596, 8.581, 17.561], [7.008, 0.573, 21.309], [1.751, 4.418, 21.788], [8.708, 7.104, 19.012], [1.721, 4.661, 19.652], [1.908, 1.909, 19.434], [5.288, 3.383, 17.975], [6.198, 2.516, 16.305], [8.746, 4.415, 21.789], [6.986, 5.826, 21.309], [0.006, 6.09, 19.03], [3.53, 0.665, 19.129], [8.81, 4.618, 19.609], [5.244, 4.42, 21.792], [1.753, 2.982, 23.316], [8.914, 7.829, 15.25], [1.751, 8.232, 23.317], [2.541, 10.476, 17.291], [0.02, 7.33, 17.35], [7.184, 9.076, 18.631], [7.005, 8.55, 21.506], [-0.164, 2.238, 18.08], [5.246, 5.788, 23.27], [8.825, 10.455, 19.718], [3.488, 0.571, 21.304], [3.508, 2.208, 17.406], [5.251, 9.662, 21.788], [5.243, 2.98, 23.316], [1.755, 7.155, 19.163], [3.502, 8.547, 21.498], [5.008, 9.795, 19.711], [3.496, 1.831, 22.885], [1.708, 3.38, 18.104], [3.498, 3.294, 21.49], [7.552, 2.194, 18.514], [7.0, 7.08, 22.893], [0.004, 8.55, 21.496], [0.005, 5.828, 21.304], [6.993, 3.3, 21.496], [0.148, 0.584, 19.199], [0.003, 7.084, 22.887], [1.752, 9.668, 21.79], [3.505, 5.824, 21.307], [6.19, 0.379, 15.518], [7.867, 10.212, 16.359], [5.29, 4.622, 19.648], [6.996, 1.834, 22.887], [8.756, 8.23, 23.319], [0.132, 4.658, 17.56], [3.484, 4.679, 17.756], [6.86, 7.464, 16.824], [5.888, 9.167, 14.615], [1.485, 8.629, 15.398], [5.34, 10.534, 17.404], [9.71, 1.335, 13.254], [10.409, 2.408, 14.668], [4.045, 2.461, 13.444], [6.403, 0.782, 11.642], [2.737, 5.812, 15.615], [6.91, 7.499, 14.788], [1.794, 9.815, 19.599], [6.809, 4.408, 14.482], [3.998, 0.701, 15.169], [-0.088, 9.817, 17.666], [6.996, 4.689, 17.654], [5.403, 8.561, 17.884], [0.115, 7.912, 14.194], [3.603, 8.765, 14.439]]}, "run_times": ["melt and quench of 2 cells with the learned potential PET-MAD, 64 runs (162 atoms): 2,588 to 4,811 s each on 4 vCPUs (AMD EPYC, Intel Xeon).", "r²SCAN relaxation, 127 runs (162 atoms): 123 to 1,212 s each on 16 vCPUs (AMD EPYC, Intel Xeon).", "HSE06 single point, 3 runs (162 atoms): 427 to 565 s each on 16 vCPUs (AMD EPYC)."]}